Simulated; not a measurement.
{"formula": "LuAlO3", "space_group": "I4/mcm", "property": "large polarons", "method": {"name": "r²SCAN, by Fröhlich's model and Feynman's solution of it, from the band masses, the Born charges and the vibrations at Γ", "program": "dft", "known_error": "In our tests on six simple semiconductors and halides, the electrons' coupling lay within 20% of the value that follows from measurements in five (listed by Devreese, arXiv:cond-mat/0004497) and was half of it in CuCl (whose measured phonon we took from memory), and holes, edges of d or f bands and compounds of Pb, Bi or Po weren't tested."}, "notes": ["r²SCAN puts lutetium's filled 4f level too high, which may make the holes too heavy. In our tests on 66 wide-gap oxides of Lu, their conductivity mass in r²SCAN was typically 1.5 times that on HSE06's bands, and in 20 it was over twice that.", "Masses are in electron masses, at the polar phonons' energy from each band edge, and α is the Fröhlich coupling. The model leaves out short-range forces, which can trap a carrier whatever its α.", "Here k is in the reciprocal vectors of the cell that is given.", "The remaining notes are on the crystal's structure and ground state.", "The gap in r²SCAN is typically 20 to 30% too narrow, by our tests."], "caution": "Some of these results are doubtful; see the notes after them.", "values": {"electron_frohlich_coupling": null, "electron_polaron_binding_meV": null, "electron_polaron_mass_m_e": null, "hole_frohlich_coupling": null, "hole_polaron_binding_meV": null, "hole_polaron_mass_m_e": null, "mean_longitudinal_polar_phonon_meV": null}, "structure": {"cell": {"a": 5.162, "c": 7.357}, "sites": [["Lu", "4b", 0, 0.5, 0.25], ["Al", "4c", 0, 0, 0], ["O", "4a", 0, 0, 0.25], ["O", "8h", 0.1855, 0.6855, 0]], "relaxed_in": "r²SCAN", "starting_structure": "a guess, made by putting other elements into another crystal's structure, and relaxing or resizing it with learned potentials"}, "ground_state": {"method": "r²SCAN", "program": "dft", "energy_above_hull_meV_per_atom": 100, "magnetic_order": "none"}, "notes_on_the_results": {"notes": ["A vibration at Γ is imaginary, at 208i cm⁻¹, so the crystal would distort. That vibration's kinetic energy is 90% O.", "ε∞ is 4.02. What follows is for the undistorted crystal, and leaves out any vibration that stays imaginary with the long wave's own field. By the others, 1/ε∞ − 1/ε₀, as a mean over directions, is 0.221. The longitudinal polar modes that screen most lie between 30 and 104 meV. One mean stands for them only roughly. Of all this, only ε∞ counts as a value.", "Electrons, at Γ: the conductivity mass is 0.70, and α uses ⟨√m⟩² = 0.72. Summed over the polar modes, α is 2.81, and with a mean phonon of 64 meV the length √(ħ/2mω) is 9.1 Å. The polaron is bound by 187 meV, and its mass is 1.3. None of these numbers for the electrons counts as a value, since the crystal would distort.", "Holes, at Γ: the conductivity mass is 0.54, and α uses ⟨√m⟩² = 4.0, over 4 bands. Summed over the polar modes, α is 6.66, and with a mean phonon of 64 meV the length √(ħ/2mω) is 3.9 Å. The polaron is bound by 486 meV, and its mass is 0.95. With the band's anisotropy, the coupling is taken to add to the polaron's mass as α = 2.77 would in a round band. The bands' mixing, which is left out, would make the polaron heavier. By direction and band, the masses run from about 0.54 to 43 or more, so one mass stands for them only roughly. The polaron's binding and mass are unsure, since so strongly coupled a carrier may well trap itself and hop, which a large polaron's model doesn't describe. Another valley at a point near k = (0.09, 0.09, 1), 0.13 eV further from the gap, is left out. None of these numbers for the holes counts as a value, since the crystal would distort, and since in some directions their band turns back short of the energy at which its mass is fitted, which can make the conductivity mass several times too light.", "The remaining notes are on the crystal's structure and ground state.", "Another structure of this formula, one from the Materials Project in space group Pnma, lies 92 meV per atom below the crystal."]}, "run_times": {"this_property": ["r²SCAN DFPT Γ-point phonons, permittivity and Born charges with their ground state (10 atoms, 5×5×5 k-mesh, further k-points of its own for the field's response): 17 s on 16 vCPUs (Intel Xeon).", "r²SCAN single point with band energies, 4 runs (10 atoms, 5×5×5 k-mesh): from 4 s (bands at 7 k-points) to 13 s (bands at 49 k-points) on 4 vCPUs (Intel Xeon), summing to 34 s.", "Together these used 6.8 vCPU-minutes."]}}